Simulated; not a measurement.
{"formula": "CaRhGe3", "space_group": "Cmmm", "property": "plasma frequency and Fermi velocity", "method": {"name": "r²SCAN", "program": "The DFT code and BoltzTraP2 26.3.1", "known_error": "In our tests on 28 metals, its plasma frequencies missed the measured ones by 13% in the median and were mostly too high, most of all in the magnets Fe and FeSn, at 1.7 and 2.6 times the measured."}, "notes": ["BoltzTraP2 interpolated the bands from 472 irreducible k-points. The sums over the Fermi surface are at 300 K, without spin–orbit coupling. The plasma frequency is Drude's, unscreened. All electrons are taken to have one mean free path λ, which isn't calculated. Correlations that make electrons heavier are left out."], "caution": "The crystal's structure or ground state is in some doubt; see the notes after the results.", "values": {"plasma_frequency_eV": 4.24, "rms_fermi_velocity_1e5_m_per_s": 5.88, "resistivity_times_mean_free_path_1e-16_ohm_m2": 16.8, "lowest_plasma_frequency_eV": 3.15, "highest_plasma_frequency_eV": 5.2, "resistivity_times_mean_free_path_along_best_axis_1e-16_ohm_m2": 11.6, "resistivity_times_mean_free_path_along_worst_axis_1e-16_ohm_m2": 28.8}, "structure": {"cell": {"a": 4.138, "b": 22.352, "c": 4.311}, "sites": [["Ca", "4i", 0, 0.1689, 0], ["Rh", "4j", 0, 0.3913, 0.5], ["Ge", "4i", 0, 0.445, 0], ["Ge", "4j", 0, 0.0548, 0.5], ["Ge", "4j", 0, 0.283, 0.5]], "relaxed_in": "r²SCAN", "starting_structure": "a calculated one from the Alexandria database"}, "ground_state": {"method": "r²SCAN", "program": "dft", "energy_above_hull_meV_per_atom": 73, "magnetic_order": "none"}, "notes_on_the_results": {"notes": ["The plasma frequency is 5.20 eV along a, 4.11 along c and 3.15 along b, with a root mean square of 4.24. On their own k-mesh, these sums have 0.40 states per eV and atom at the Fermi level.", "The resistivity times λ is 11.6 × 10⁻¹⁶ Ω m² along a, 17.6 along c and 28.8 along b, with a harmonic mean of 16.8.", "The remaining notes are on the crystal's structure and ground state.", "Another structure of this formula, one built by analogy with a form of BaRhGe₃, in space group I4mm, lies 36 meV per atom below the crystal."]}, "run_times": {"this_property": ["r²SCAN single point with band energies, 5 runs (10 atoms, 240 k-points): from 16 s (bands at 320 k-points) to 22 s (bands at 238 k-points) on 16 vCPUs, summing to 96 s.", "BoltzTraP2, band interpolation and Boltzmann transport, 3 runs (10 atoms): from 5 s (6 bands, 85 irreducible k-points) to 5 s (7 bands, 472 irreducible k-points) on 4 vCPUs (AMD EPYC), summing to 15 s.", "Together these used 27 vCPU-minutes."]}}